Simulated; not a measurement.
{"formula": "SrAl2Ge2O8", "space_group": "P-3", "property": "Seebeck coefficient against doping and temperature", "of": {"carriers": "holes"}, "method": {"name": "Boltzmann equation at a constant relaxation time, on r²SCAN's bands with spin–orbit coupling", "program": "The DFT code and BoltzTraP2 26.3.1", "known_error": "In our only tests with gaps over 1 eV in r²SCAN, on three oxides and TiCoSb, whose gaps reach 2.2 eV, it fell short of all 14 measured coefficients, typically by a third."}, "notes": ["BoltzTraP2 interpolated the bands from 96 k-points that symmetry leaves distinct, and misses further points near the edges by about 2 meV.", "Each mass is that of one parabolic band with as many holes and the same conductivity or Seebeck coefficient.", "The values without an axis are for grains of all orientations side by side.", "While one sign of carrier conducts, the coefficient depends on how the relaxation time changes with energy, and not on its length. The second set of values has scattering in proportion to the density of states, which in doped crystals missed measurements by more, nearly always falling short, and sometimes had the wrong sign.", "Doping only moves the Fermi level in the static crystal's bands, which is crude at 10²¹ per cm³. Phonon drag and polarons are left out, and whether the crystal can be so doped or so heated isn't calculated.", "The remaining notes are on the crystal's structure and ground state.", "The gap in r²SCAN is typically 20 to 30% too narrow, by our tests."], "caution": "Some of these results are doubtful; see the notes after them.", "values": {"net_doping_per_cm3": [1e+18, 1e+19, 1e+20, 1e+21], "seebeck_coefficient_microvolt_per_K": {"300 K": [765, 567, 368, 166], "600 K": [814, 616, 417, 218], "900 K": [869, 670, 472, 277]}, "seebeck_coefficient_with_scattering_by_density_of_states_microvolt_per_K": {"300 K": [748, 550, 351, 152], "600 K": [811, 613, 415, 218], "900 K": [864, 666, 468, 273]}, "seebeck_coefficient_by_axis_microvolt_per_K": {"a": {"300 K": [761, 562, 364, 160], "600 K": [799, 601, 402, 201], "900 K": [830, 632, 434, 235]}, "c": {"300 K": [918, 720, 521, 314], "600 K": [973, 775, 576, 376], "900 K": [1031, 833, 635, 436]}}, "conductivity_over_relaxation_time_1e18_per_ohm_m_s": {"300 K": [0.0027, 0.027, 0.26, 2.4], "600 K": [0.0016, 0.016, 0.16, 1.5], "900 K": [0.0013, 0.013, 0.12, 1.2]}, "conductivity_over_relaxation_time_by_axis_1e18_per_ohm_m_s": {"a": {"300 K": [0.0039, 0.039, 0.38, 3.4], "600 K": [0.0022, 0.022, 0.22, 2.0], "900 K": [0.0015, 0.015, 0.15, 1.4]}, "c": {"300 K": [0.00021, 0.0021, 0.022, 0.25], "600 K": [0.00042, 0.0042, 0.042, 0.45], "900 K": [0.00072, 0.0072, 0.072, 0.76]}}, "fermi_level_below_the_valence_band_top_eV": {"300 K": [-0.19, -0.13, -0.07, 0.0], "600 K": [-0.42, -0.3, -0.18, -0.05], "900 K": [-0.66, -0.48, -0.3, -0.12]}, "conductivity_mass_in_electron_masses": {"300 K": [11, 11, 11, 12], "600 K": [17, 17, 18, 19], "900 K": [22, 22, 23, 24]}, "seebeck_mass_in_electron_masses": {"300 K": [8.2, 8.2, 8.1, 7.1], "600 K": [6.0, 6.0, 6.0, 5.6], "900 K": [6.1, 6.1, 6.1, 6.1]}, "highest_power_factor_over_relaxation_time_1e10_W_per_m_K2_s": {"300 K": 6.7, "600 K": 7.0, "900 K": 9.1}, "doping_at_that_power_factor_per_cm3": {"300 K": 7e+20, "600 K": 1e+21, "900 K": 1e+21}, "seebeck_coefficient_at_that_power_factor_microvolt_per_K": {"300 K": 193, "600 K": 218, "900 K": 277}, "gap_of_these_bands_eV": 4.56}, "structure": {"cell": {"a": 5.314, "c": 7.766}, "sites": [["Sr", "1a", 0, 0, 0], ["Al", "2d", "1/3", "2/3", 0.2815], ["Ge", "2d", "1/3", "2/3", 0.7194], ["O", "2d", "1/3", "2/3", 0.5006], ["O", "6g", -0.0007, 0.392, 0.1964]], "relaxed_in": "r²SCAN", "starting_structure": "a calculated one, made by putting other elements into a structure from the Materials Project or the Crystallography Open Database and relaxing it with the learned potential PET-OMat"}, "ground_state": {"method": "r²SCAN", "program": "dft", "energy_above_hull_meV_per_atom": 12, "magnetic_order": "none"}, "notes_on_the_results": {"notes": ["The holes are so heavy that they may hop rather than move in bands, which the calculation assumes.", "The bands have a gap of 4.56 eV, against a gap of 4.56 eV without spin–orbit coupling.", "Within 0.3 eV of their top, the valence bands have maxima at a point near k = (0.33, 0.33, 0.42) (2 valleys), at Γ (one valley, 0.13 eV lower) and at A (one valley, shared by 2 bands, 0.26 eV lower). Here k is in the reciprocal axes of the conventional cell. Valleys with a barrier of under 15 meV between them count as one.", "The highest power factor is sought among the dopings of 10¹⁷ to 10²¹ per cm³ that give the coefficient the carriers' own sign, and leave the Fermi level within 0.5 eV of the gap. At 600 and 900 K it is still rising at one of those limits."]}, "run_times": {"this_property": ["r²SCAN+SOC single point with band energies, 3 runs (13 atoms, 48 k-points): from 10 s (bands at 38 k-points) to 16 s (bands at 70 k-points) on 16 vCPUs (AMD EPYC), summing to 38 s.", "BoltzTraP2, band interpolation and Boltzmann transport (13 atoms, 11 bands, 96 irreducible k-points): 6 s on 4 vCPUs (AMD EPYC).", "BoltzTraP2, band interpolation and search for valleys (13 atoms, 11 bands, 96 irreducible k-points): 3 s on 4 vCPUs (AMD EPYC).", "Together these used 11 vCPU-minutes."]}}